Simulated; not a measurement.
{"formula": "Nb2Se", "space_group": "C2/m", "property": "phonon spectrum", "method": {"name": "harmonic phonons by finite displacements in r²SCAN", "program": "The DFT code for the forces and phonopy 4.13 for the interpolation, with our own scripts for the force constants and sums", "known_error": "In our tests on crystals that r²SCAN makes metals without moments, the entropy at 298 K was typically 2% from the measured one and at worst 13% too low (13 crystals), the highest optical frequency at Γ, without any longitudinal shift, typically 4% and at worst 14% (14), and the zone's boundary wasn't tested."}, "notes": ["The force constants are from frozen waves at 12 distinct wavevectors, on a superlattice that is at least 17 Å across.", "The k-mesh stands for a supercell 46 Å across, and not the 48 or more that we aim at in a metal, to keep within our limits on one calculation's memory and time.", "The electrons are smeared by 0.15 eV, which weakens any anomaly that comes from the Fermi surface.", "The sums over the modes are given whether or not the crystal survives to each temperature, and leave out anharmonicity, thermal expansion and the electrons' part.", "The k-points can move a metal's low modes far: in our tests a denser mesh raised one by half in one metal, and made a large imaginary one real in another.", "An instability that the Fermi surface causes between the calculated wavevectors could be missed, as could a weak one to a uniform strain.", "The Debye temperature is that of a Debye spectrum with the same mean frequency, and can lie far from the usual one, which rests on the sound waves.", "The dispersion's lines are in the reciprocal axes of the conventional cell, and run from Γ up to the wave that doubles the primitive cell. A point with * is interpolated, which is least sure for the lowest branches, and can make a real mode imaginary.", "Wavevectors q are in the reciprocal axes of the conventional cell."], "values": {"has_imaginary_modes": false, "highest_frequency_cm-1": 259, "optical_frequencies_at_gamma_cm-1": [74, 77, 100, 103, 126, 126, 131, 134, 134, 141, 143, 151, 157, 162, 164, 169, 175, 177, 191, 194, 205, 205, 206, 211, 212, 213, 218, 231, 232, 236, 239, 244, 252], "frequencies_at_zone_boundary_cm-1": {"q = (0, 0, 1/2)": [38, 46, 49, 55, 77, 100, 105, 116, 127, 128, 131, 138, 138, 140, 153, 158, 160, 161, 169, 172, 177, 193, 196, 199, 203, 208, 210, 212, 218, 223, 227, 235, 237, 240, 248, 248], "q = (1, 0, 0)": [48, 58, 73, 90, 90, 98, 99, 100, 107, 116, 127, 133, 144, 150, 155, 158, 168, 168, 171, 173, 181, 182, 194, 203, 206, 216, 218, 218, 219, 223, 225, 226, 237, 241, 246, 252], "q = (1, 0, 1/2)": [63, 75, 75, 75, 78, 94, 99, 100, 113, 126, 136, 139, 144, 148, 151, 152, 153, 159, 171, 171, 180, 191, 193, 198, 203, 207, 213, 217, 224, 228, 229, 232, 239, 242, 243, 252], "q = (1/2, 1/2, 1/2)": [97, 101, 120, 123, 126, 130, 139, 140, 142, 143, 151, 152, 155, 159, 161, 161, 172, 172, 177, 181, 185, 190, 193, 200, 215, 218, 218, 220, 226, 227, 229, 232, 243, 247, 251, 257], "q = (1/2, 1/2, 0)": [101, 102, 120, 122, 129, 129, 139, 139, 142, 143, 150, 152, 154, 154, 160, 167, 172, 176, 179, 180, 188, 189, 196, 198, 214, 216, 219, 220, 223, 224, 231, 231, 242, 245, 252, 258]}, "dispersion_cm-1": {"(ζ, 0, 0)": {"ζ = 0": [0, 0, 0, 74, 77, 100, 103, 126, 126, 131, 134, 134, 141, 143, 151, 157, 162, 164, 169, 175, 177, 191, 195, 205, 205, 206, 211, 212, 213, 218, 231, 232, 236, 239, 244, 252], "ζ = 1/2*": [29, 35, 59, 82, 87, 89, 103, 111, 116, 121, 133, 134, 144, 149, 153, 158, 164, 168, 169, 179, 180, 183, 194, 202, 205, 211, 214, 215, 216, 219, 229, 230, 237, 242, 244, 251], "ζ = 1": [48, 58, 73, 90, 90, 98, 99, 100, 107, 116, 127, 133, 144, 150, 155, 158, 168, 168, 171, 173, 181, 182, 194, 203, 206, 216, 218, 218, 219, 223, 225, 226, 237, 241, 246, 252]}, "(0, ζ, 0)": {"ζ = 0": [0, 0, 0, 74, 77, 100, 103, 126, 126, 131, 134, 134, 141, 143, 151, 157, 162, 164, 169, 175, 177, 191, 195, 205, 205, 206, 211, 212, 213, 218, 231, 232, 236, 239, 244, 252], "ζ = 1/2*": [102, 102, 120, 121, 127, 132, 138, 139, 142, 143, 147, 154, 154, 157, 158, 166, 173, 176, 178, 183, 184, 190, 192, 201, 215, 215, 219, 220, 223, 225, 230, 232, 242, 245, 252, 258], "ζ = 1": [48, 58, 73, 90, 90, 98, 99, 100, 107, 116, 127, 133, 144, 150, 155, 158, 168, 168, 171, 173, 181, 182, 194, 203, 206, 216, 218, 218, 219, 223, 225, 226, 237, 241, 246, 252]}, "(0, 0, ζ)": {"ζ = 0": [0, 0, 0, 74, 77, 100, 103, 126, 126, 131, 134, 134, 141, 143, 151, 157, 162, 164, 169, 175, 177, 191, 195, 205, 205, 206, 211, 212, 213, 218, 231, 232, 236, 239, 244, 252], "ζ = 1/4*": [23, 24, 45, 66, 68, 100, 112, 120, 127, 130, 131, 136, 138, 142, 152, 159, 159, 164, 170, 174, 175, 194, 195, 198, 206, 206, 211, 212, 217, 220, 228, 233, 237, 241, 244, 251], "ζ = 1/2": [38, 46, 49, 55, 77, 100, 105, 116, 127, 128, 131, 138, 138, 140, 153, 158, 160, 161, 169, 172, 177, 193, 196, 199, 203, 208, 210, 212, 218, 223, 227, 235, 237, 240, 248, 248]}}, "density_of_states": {"bin_width_cm-1": 20, "percent_of_modes": [0, 0, 1, 2, 5, 9, 11, 13, 13, 11, 12, 14, 9]}, "mean_frequency_cm-1": 172, "mean_frequency_by_element_cm-1": {"Nb": 172, "Se": 172}, "debye_temperature_of_the_mean_frequency_K": 330, "widest_gap_cm-1": 0, "zero_point_energy_meV_per_atom": 32.0, "vibrational_free_energy_meV_per_atom": {"50 K": 32, "100 K": 29, "200 K": 12, "298 K": -16, "600 K": -145, "1000 K": -374}, "vibrational_entropy_J_per_K_mol_atoms": {"50 K": 2.2, "100 K": 9.5, "200 K": 22.6, "298 K": 31.7, "600 K": 48.6, "1000 K": 61.2}, "isochoric_heat_capacity_J_per_K_mol_atoms": {"50 K": 5.7, "100 K": 15.3, "200 K": 21.8, "298 K": 23.5, "600 K": 24.6, "1000 K": 24.8}, "isochoric_specific_heat_at_298_K_J_per_g_K": 0.266, "mean_on_site_force_constant_N_per_m": {"Nb": 176, "Se": 150}, "rms_displacement_along_one_axis_at_298_K_Å": {"Nb": 0.066, "Se": 0.072}, "rms_displacement_along_one_axis_at_0_K_Å": {"Nb": 0.035, "Se": 0.038}, "rms_displacement_by_axis_at_298_K_Å": {"Nb": {"a": 0.066, "b": 0.067, "c": 0.065}, "Se": {"a": 0.074, "b": 0.068, "c": 0.073}}}, "structure": {"cell": {"a": 14.044, "b": 3.434, "c": 9.35, "beta": 92.42}, "sites": [["Nb", "4i", 0.0849, 0, 0.3978], ["Nb", "4i", 0.2172, 0, 0.1221], ["Nb", "4i", 0.2565, 0, 0.6229], ["Nb", "4i", 0.4141, 0, 0.3546], ["Se", "4i", 0.1401, 0, 0.8594], ["Se", "4i", 0.4235, 0, 0.8148]], "relaxed_in": "r²SCAN", "starting_structure": "a measured one from the Crystallography Open Database"}, "ground_state": {"method": "r²SCAN", "program": "dft", "energy_above_hull_meV_per_atom": 0, "magnetic_order": "none"}, "notes_on_the_results": {"notes": ["The zone's boundary is listed only where a wave doubles the cell. The softest mode there has 79% of its kinetic energy on Nb and 21% on Se, and moves the atoms mostly along a. Nb moves furthest.", "The spectrum has no gap wider than 6 cm⁻¹."]}, "run_times": {"this_property": ["r²SCAN single point, 70 runs: from 66 s (12 atoms, 384 k-points) to 22 min (36 atoms, 128 k-points) on 4 vCPUs, summing to 6.4 h.", "r²SCAN single point, 73 runs: from 28 s (12 atoms, 384 k-points) to 12 min (72 atoms, 64 k-points) on 16 vCPUs, summing to 4.3 h.", "r²SCAN single point, 35 runs: from 4 s (12 atoms, 384 k-points) to 11 s (72 atoms, 64 k-points) on one H100 GPU, summing to 4.2 min.", "phonopy, phonon spectrum and thermal properties from given force constants (12 atoms): 2 s on 4 vCPUs (AMD EPYC).", "phonopy, phonon density of states from given force constants (12 atoms): 3 s on 4 vCPUs (AMD EPYC).", "phonopy, phonon dispersion from given force constants (12 atoms): 1 s on 4 vCPUs (Intel Xeon).", "Together these used 94 vCPU-hours and 4.2 min of an H100."]}}